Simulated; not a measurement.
{"property": "adsorption energy", "adsorbate": "SiCl4", "adsorbate_name": "silicon tetrachloride", "adsorbate_formula": "Cl4Si", "surface": "bare ZrN(100)", "series": ["Adsorption of the chlorosilanes on bare ZrN(100), changing the number of Cl", "Adsorption of the compounds MCl4 on bare ZrN(100), changing the central atom M", "Adsorption of SiCl4 on the bare (100) faces of cubic nitrides and carbides, changing the compound"], "definition": "The energy of the slab with one adsorbate, less those of the relaxed clean slab and the free adsorbate, so that a negative one means binding. It has no zero-point, thermal or spin–orbit term.", "method": "Plane-wave PAW DFT, with a dipole correction and Gaussian smearing of 0.2 eV, extrapolated to none. r²SCAN+rVV10 relaxed the slabs at a cutoff of 570 eV with a shifted 2×2 mesh, and their energies are single points with a Γ-centred 3×3 mesh. rev-vdW-DF2 and vdW-DF2 each relaxed the lowest structure and its references again, with no search of its own (so a looser form may be lower in it) and with the slab scaled to its own lattice, at 510 eV (570 for vdW-DF2). The free adsorbate is in a box, at Γ with 0.01 eV of smearing. The DFT code's cutoffs are the middle of a smooth edge, and its single points have its search for lower electronic states. The slab's runs have no spin.", "slab": "The slab was cut from the bulk crystal, with 4 atomic layers. The lowest 2 are held at the bulk's places. Its cell has 52 Zr and 52 N, and one adsorbate on one side, which is 0.73 per nm².", "search": "The learned potential PET-MAD with D3 and another learned potential proposed poses from 208 starts and 48 further moves. DFT took a few steps in 21 trials, and went on to relax 14. The search was for the whole molecule, and didn't look for its reactions, whose products may lie much lower. Starts were put in contact, so a barrier may lie between the gas and a structure here.", "known_errors": "Against 5 measured energies of small molecules on RuO₂, IrO₂ and TiN, r²SCAN+rVV10 failed our check. It missed them by 0.47 eV on average (41% of their mean), mostly binding too strongly. The other methods' errors in the energies were 31% in rev-vdW-DF2, 17% in vdW-DF2 and 36% in RPBE. None of those adsorbates split or took the slab's atoms. Against the RPA on its own structures, on Cu, Ru, Mo and TiN, r²SCAN+rVV10 bound molecules more strongly by 0.42 eV on average (44%, in 38 cases), and atoms and radicals by 0.45 eV (12%, in 17). rev-vdW-DF2 did so by 21% and 13%. In 70 random cases, two searches that were at least as thorough as this one differed by over 0.05 eV in five (by up to 1.2 eV, or about 50%), and in a sixth only one of them found a minimum with the molecule whole. So a lower structure is missed in a few per cent or more. In 25 cases, 1.3 to 2 times the area moved the energy by 0.02 eV on average (1%), and 0.19 at most. On ten metallic faces two more held layers moved CO's and O's energies by 0.06 eV on average (2%), and by 0.13 at most.", "outcome": "No start stayed whole through DFT's relaxation and the tests for a saddle or a lower electronic state, so there is no value for the whole adsorbate. The rest is for the lowest product of those starts or of the same at other sites, which needn't be the lowest that there is.", "energy_of_that_product_eV": {"r²SCAN+rVV10": -4.13, "rev-vdW-DF2": -3.84, "vdW-DF2": -4.24}, "agreement": "The 3 functionals agree on the sign. They span 0.40 eV, or 10% of r²SCAN+rVV10's value.", "in_r²SCAN+rVV10": {"geometry": {"about": "A bond here is a distance within 0.4 Å of the sum of two covalent radii, or 0.3 Å with H.", "binding": "It is split into Si (bonded to the surface's N) and 4 × Cl (bonded to the surface's Zr). Within the adsorbate 4 Si–Cl bonds opened.", "bonds_to_the_surface": {"adsorbate Cl (which had bonds to 1 Si) to surface Zr (which had 5 N among its neighbours)": {"ang": [2.53, 2.53, 2.53, 2.53], "bond_index_ICOBI": [0.55, 0.55, 0.55, 0.55]}, "adsorbate Si (which had bonds to 4 Cl) to surface N (which had bonds to 5 Zr)": {"ang": [1.86], "bond_index_ICOBI": [0.85]}}, "height_of_its_lowest_Si_over_the_outermost_N_and_Zr_ang": 2.37, "largest_move_in_the_slab_but_for_H_ang": {"N": 0.45}, "shortest_distance_to_its_periodic_images_ang": 6.54}, "rVV10's_term_within_the_whole_eV": -0.56, "bader_charges_e": {"net_on_the_adsorbate's_atoms": -1.39, "at_its_closest_bonds_before_and_after": {"adsorbate Cl (which had bonds to 1 Si)": [-0.76, -0.7], "surface Zr (which had 5 N among its neighbours)": [1.99, 2.09], "adsorbate Si (which had bonds to 4 Cl)": [3.03, 1.41], "surface N (which had bonds to 5 Zr)": [-1.93, -2.13]}}, "dipole_of_the_free_adsorbate_debye": 0.0, "work_function_clean_and_covered_eV": [2.29, 4.07], "d_band_centre_of_the_clean_site_from_the_fermi_level_eV": {"Zr": 1.4}, "other_relaxed_structures": [{"binding": "It is split into Cl3Si (bonded to the surface's Zr) and Cl (bonded to the surface's Zr). Within the adsorbate 1 Si–Cl bond opened.", "energy_from_the_same_zero_eV": -4.09}], "structure": {"about": "In Å, from the slab's nearest atom, with z along the outward normal.", "cell_ang": [[11.67, 0.0, 0.0], [0.0, 11.67, 0.0], [0.0, 0.0, 28.0]], "adsorbate": ["Si 0.00 0.00 1.86", "Cl -0.52 2.61 2.06", "Cl -2.61 -0.52 2.06", "Cl 0.52 -2.61 2.06", "Cl 2.61 0.52 2.06"], "nearest_atoms_of_the_slab": ["N 0.00 0.00 0.00", "Zr -0.46 2.31 -0.44", "Zr 2.31 0.46 -0.44", "Zr 0.46 -2.31 -0.44", "Zr -2.31 -0.46 -0.44", "N 4.52 0.90 -0.54", "N -4.52 -0.90 -0.54", "N 0.90 -4.52 -0.54", "N -0.90 4.52 -0.54", "N -1.81 -2.72 -0.54", "N -2.72 1.81 -0.54", "N 2.71 -1.81 -0.54", "N 1.81 2.72 -0.54"]}}, "as_the_other_functionals_relaxed_it": {"rev-vdW-DF2": {"lattice_longer_by_percent": 0.0, "bond_from_its_Cl_to_Zr_ang": 2.54}, "vdW-DF2": {"lattice_longer_by_percent": 2.4, "bond_from_its_Cl_to_Zr_ang": 2.58}}, "orbital_levels_from_the_vacuum_eV": {"about": "An empty level within 1.2 eV of the vacuum is left out.", "r²SCAN+rVV10": {"free_adsorbate": {"highest_filled": -8.47, "lowest_empty": -1.39}}}, "runs_below": "They are those on the slab with its adsorbate, and any that ran out of memory. The references' had like inputs, and are left out with their warnings. The first steps were stopped after six on purpose, which the DFT code can call a failure.", "run_times": ["relaxations with a learned potential, and not DFT (109 atoms): 21 s on one shared H100.", "search for poses with the learned potential PET-MAD-S 1.6.0 and D3 (109 atoms): 799 s on 16 vCPUs (Intel Xeon).", "r²SCAN+rVV10 first steps from several poses in the DFT code, 6 runs (109 atoms): 471 to 2,299 s each on 8 vCPUs (AMD EPYC).", "r²SCAN+rVV10 relaxation, 14 runs (109 atoms): 458 to 2,258 s each on 8 vCPUs (AMD EPYC, AMD EPYC 9755, Intel Xeon).", "r²SCAN+rVV10 forces at displaced structures, for vibrations, in the DFT code (109 atoms): 4,339 s on 8 vCPUs (AMD EPYC).", "r²SCAN+rVV10 single point, 3 runs (109 atoms): 647 to 1,003 s each on 16 vCPUs (AMD EPYC 9755).", "rev-vdW-DF2 relaxation (109 atoms): 248 s on 8 vCPUs (AMD EPYC 9755).", "rev-vdW-DF2 single point (109 atoms): 158 s on 16 vCPUs (AMD EPYC 9755).", "vdW-DF2 relaxation (109 atoms): 479 s on 8 vCPUs (AMD EPYC 9755).", "vdW-DF2 single point (109 atoms): 193 s on 16 vCPUs (AMD EPYC 9755)."]}